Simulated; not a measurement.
{"property": "core-level binding energies and their shifts (XPS)", "surface": "bare Si(100), with buckled dimers (p(2×2))", "species": "C6H6 (benzene), adsorbed whole. 4 of its C are each bonded to 1 Si of the surface.", "structure_from": "r²SCAN+rVV10 in our DFT code relaxed it, after a search with a learned potential. It's the lowest structure found in which the adsorbate stays whole, and its reactions, which may lead lower, weren't searched for. In that functional it lies at -1.77 eV from the clean slab and the free adsorbate.", "series": ["Core levels after adsorption of substituted benzenes on bare Si(100), with buckled dimers (p(2×2)), changing the substituent", "Core levels after adsorption of aromatic rings on bare Si(100), with buckled dimers (p(2×2)), changing the ring", "Core levels after adsorption of C6H6 on Si(100), changing how the surface is ended"], "slab": "The slab was cut from the bulk crystal, with 7 atomic layers and an H-capped back. The lowest 2 layers and their H are held. Here its cell has 56 Si, 22 H and 6 C in all, on 1.18 nm², which makes 0.85 of the added species per nm². The p(2×2) buckling stands in for the real face's closely related c(4×2).", "definition": "A binding energy is the energy that takes one electron out of that atom's core shell, with the other electrons relaxed and the nuclei held, as in the main line of an X-ray photoelectron spectrum (XPS). It counts from the clean face's vacuum level, with the substrate's own lines held where they are on the clean face, as spectra are aligned in practice. A measured spectrum counts from the sample's Fermi level, and so lies several eV lower, so it's the distances between the lines here, the substrate's included, that compare with one. A shift is this line less the other, so that a positive one is a higher binding energy. Its initial-state part is the change in the depth of the shell's Kohn–Sham level without a hole, and its final-state part is the rest, which is negative where the hole is better screened. Satellites, multiplets and vibrations are left out.", "method": "Plane-wave PAW DFT in VASP 6.6.1, in r²SCAN, HSE06 and PBEsol, all on that one structure, with a cutoff of 450 eV, real-space projectors, Gaussian smearing of 0.05 eV, a shifted 2×2 mesh, and the Coulomb kernel cut off across the vacuum. The PAW files are Si_GW, H and C. Each energy is the difference of two self-consistent total energies, with and without the hole (ΔSCF). The hole is spherical and has no spin, and the rest of the core is frozen. The runs have no spin. The electron leaves the slab. Our own classical correction turns the thin slab, with a hole in every cell, into a thick solid with one hole. It treats the hole as a charge in a layered dielectric (after Komsa and Pasquarello, Phys. Rev. Lett. 110, 095505, 2013), whose permittivity is the slab's own answer to a field in r²SCAN. With a hole the bands' fillings are held, with few or no empty bands, so VASP's warnings of too few bands and of their order are expected. The energy is minimised until a step gains under 3 meV, or for at most 16 steps (twice, if those still gain over 30), in PBEsol from the ground state's orbitals, and then in each other functional from the last one's. That aims at the state which grows out of the ground state, though where the hole pulls an empty level down, electrons can drift into it. HSE06 took one point of that mesh, plus r²SCAN's change from there to the whole mesh. Charges are Bader's, from critic2, and count the hole's own. They're only a rough guide to a shift, since a hole makes its atom's basin swell, and the border between two atoms of one element moves easily. So a species' gain of Bader electrons overstates what the hole draws from the slab, most of all where its atom is bonded to the surface. A bond here is a distance within about 0.4 Å of the sum of two covalent radii.", "scale": "The calculation gives only differences, so each functional is made to match one measured line of each element, which no shift depends on: C 1s at 290.84 eV in CH4 gas (as given by Wang and Chong, 2025); Si 2p3/2 at 107.1 eV in SiH4 gas (our estimate from the 107.3 eV that Ozaki et al., 2016 give for Si 2p, which we take for the doublet's centre).", "known_errors": "Our lab check was on bare and ended faces of Si, Ge, diamond and SiC, small organic molecules on Si and Ge, and bare III–V faces. r²SCAN missed 31 measured shifts between two lines of one element in one sample by 0.12 eV on average, or 25% of their mean size (HSE06 by 0.12 eV and PBEsol by 0.14 eV), and by 0.6 at most, and had the right sign in 24 of the 25 of 0.2 eV or more. It missed 6 distances between lines of unlike elements by 0.17 eV on average, or 0.06% (HSE06 by 0.16 eV and PBEsol by 0.24 eV), and by 0.3 at most. In a change of those from one species or surface to another it missed by 0.23 eV, or 25% of the changes' mean size. That met our own marks. On the molecules by which we chose the PAW files, r²SCAN's shifts differed on average from those of all-electron PySCF, whose whole core relaxes, by 0.05 eV for C (1%; 10 molecules; 0.03 eV in the final-state part alone) and 0.18 eV for Si (7%; 6 molecules; 0.11 eV in the final-state part alone). In tests on a few insulators and semiconductors, a line moved by 0.03 eV on average and 0.16 at most with the holes twice as far apart, at the same coverage (21 holes, in PBEsol); by 0.03 eV on average and 0.10 at most with a thicker slab (9 holes, in PBEsol); by 0.01 eV on average and 0.08 at most with a finer k-mesh (15 holes, in PBEsol); by 0.03 eV on average and 0.13 at most with a cutoff of 600 eV and exact projectors (9 holes, in r²SCAN). No shift of a surface species from a free molecule was checked against measurements, and such a one also has the error of the face's vacuum level. The lines are for this coverage, and include the field of the species in the other cells. In three PBEsol tests outside metals, a quarter of the coverage moved a line by 0.14 to 0.37 eV, or 14 to 27% of the species' change to the vacuum level. A line also depends on its structure: bonds 0.02 Å shorter moved one molecule's Hf 4f by 0.22 eV.", "substrate": {"about": "Its own lines are of a hole on one atom near the clean slab's middle, which is only 4 Å under its outermost atoms, moved by their initial-state shifts to the mean of that element's atoms there.", "binding_energy_eV": {"Si 2p3/2": {"r²SCAN": 104.24, "HSE06": 104.29, "PBEsol": 104.34}}, "standard_deviation_of_those_atoms'_levels_in_r²SCAN_eV": {"Si": 0.17}, "electronic_permittivity_in_the_slab's_middle_in_r²SCAN": 12.5, "change_of_the_vacuum_level_from_the_clean_face's_in_r²SCAN_eV": -0.72}, "lines": [{"line": "C 1s", "atom": "C1", "which_is": "C in C6H6, bonded to H and 2 C, and to Si of the surface", "atoms_like_it_with_itself": 4, "bond_lengths_ang": {"H": [1.09], "C": [1.49, 1.57], "surface Si": [1.96]}, "height_over_the_clean_face's_outermost_heavy_atom_ang": 1.4, "binding_energy_eV": {"r²SCAN": 289.27, "HSE06": 289.31, "PBEsol": 289.36}, "shifts": [{"from": "free C6H6's C bonded to H and 2 C", "eV": {"r²SCAN": -1.04, "HSE06": -1.05, "PBEsol": -1.05}, "initial-state_part_in_r²SCAN_eV": 1.18, "final-state_part_in_r²SCAN_eV": -2.22}], "in_r²SCAN": {"bader_charge_without_and_with_the_hole_e": [-0.57, -1.32], "species'_gain_of_bader_electrons_with_the_hole": 0.46, "range_of_the_like_atoms'_initial-state_shifts_from_this_one_eV": [-0.01, 0.13], "correction_for_the_hole's_images_already_included_eV": 2.58}}, {"line": "C 1s", "atom": "C2", "which_is": "C in C6H6, bonded to H and 2 C", "atoms_like_it_with_itself": 2, "bond_lengths_ang": {"H": [1.08], "C": [1.34, 1.49]}, "height_over_the_clean_face's_outermost_heavy_atom_ang": 2.4, "binding_energy_eV": {"r²SCAN": 289.06, "HSE06": 289.09, "PBEsol": 289.11}, "shifts": [{"from": "free C6H6's C bonded to H and 2 C", "eV": {"r²SCAN": -1.26, "HSE06": -1.27, "PBEsol": -1.29}, "initial-state_part_in_r²SCAN_eV": 0.7, "final-state_part_in_r²SCAN_eV": -1.96}], "in_r²SCAN": {"bader_charge_without_and_with_the_hole_e": [-0.07, -1.2], "species'_gain_of_bader_electrons_with_the_hole": 0.4, "correction_for_the_hole's_images_already_included_eV": 2.78}}, {"line": "Si 2p3/2", "atom": "Si3", "which_is": "surface Si bonded to 3 Si, and to C of the species", "atoms_like_it_with_itself": 4, "bond_lengths_ang": {"Si": [2.31, 2.36, 2.4], "species C": [1.97]}, "height_over_the_clean_face's_outermost_heavy_atom_ang": -0.3, "binding_energy_eV": {"r²SCAN": 104.24, "HSE06": 104.3, "PBEsol": 104.35}, "shifts": [{"from": "the substrate's own line", "eV": {"r²SCAN": -0.01, "HSE06": 0.0, "PBEsol": 0.01}, "initial-state_part_in_r²SCAN_eV": -0.12, "final-state_part_in_r²SCAN_eV": 0.11}], "in_r²SCAN": {"bader_charge_without_and_with_the_hole_e": [0.6, -0.83], "range_of_the_like_atoms'_initial-state_shifts_from_this_one_eV": [-0.08, 0.09], "correction_for_the_hole's_images_already_included_eV": 2.38}}], "agreement_of_the_functionals": {"shifts_whose_sign_they_agree_on": 2, "shifts_whose_sign_they_disagree_on": 0, "other_shifts_within_0.1_eV_of_zero_in_one_or_more": 1, "their_mean_span": "0.02 eV, or 3% of the shifts' mean size"}, "clean_face's_top_atoms'_binding_energies_in_r²SCAN_eV": ["Si bonded to 3 Si, 0.0 Å deep: 103.74", "Si bonded to 4 Si, 1.5 Å deep: 104.27", "Si bonded to 3 Si, 0.7 Å deep: 104.46"], "structure": {"about": "In Å, with z along the outward normal. The atoms with lines are numbered, and the rest of the species and the slab's nearest atoms follow.", "cell_ang": [[10.872, 0.0, 0.0], [0.0, 10.872, 0.0], [0.0, 0.0, 23.0]], "atoms": ["C1 0.00 0.00 0.00", "C2 0.06 1.08 1.03", "Si3 -1.18 2.51 -1.72", "C -1.45 -0.59 -0.08", "C -2.56 0.53 -0.08", "C -1.97 1.99 0.01", "C -0.89 2.03 1.03", "H 0.70 -0.81 0.22", "H -1.59 -1.21 0.81", "H -3.20 0.40 0.80", "H -2.78 2.68 0.24", "H -0.87 2.85 1.74", "H 0.87 1.10 1.74", "Si 0.46 0.80 -1.73", "Si -3.51 0.09 -1.77", "Si -1.90 -1.59 -1.76", "Si -2.81 1.77 -3.19", "Si -0.12 4.43 -2.70", "Si -0.24 -0.85 -3.19", "Si 1.12 3.13 -4.26", "Si -1.53 0.45 -4.61"]}, "run_times": ["the ground state of a slab in VASP, in PBEsol and then r²SCAN, with its answer to a field (84 atoms): 607 s on 16 vCPUs (AMD EPYC).", "the ground state of a slab in VASP, in PBEsol and then r²SCAN and then HSE06 (84 atoms): 659 s on 16 vCPUs (AMD EPYC).", "a core hole of a slab in VASP, in PBEsol and then r²SCAN, 3 runs (84 atoms): 177 to 213 s each on 16 vCPUs (AMD EPYC, Intel Xeon).", "a core hole of a slab in VASP, in PBEsol and then r²SCAN and then HSE06, 3 runs (84 atoms): 258 to 318 s each on 16 vCPUs (AMD EPYC, Intel Xeon)."]}